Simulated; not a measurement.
{"formula": "Ca6PdIn3", "space_group": "P2_1/m", "property": "electric field gradients and quadrupole couplings", "method": {"name": "r²SCAN", "program": "our DFT code", "known_error": "In our tests on 74 crystals, 83 quadrupole couplings of various elements lay typically 10% from the measured ones, and within 25% four times in five, though small ones can be far off."}, "notes": ["The gradients are for atoms at rest. Vzz is the tensor's principal value of largest size. A coupling is the size of eQVzz/h, for the isotope's tabulated quadrupole moment Q (Stone, IAEA, INDC(NDS)-0833, 2021). A site's number counts its element's sites in the structure's order.", "Spin–orbit coupling is left out, which can move the gradients at and beside In. In our tests it moved some heavy elements' by next to nothing, and Bi's in Bi₂Se₃ by over half.", "The gradient at Pd is what is left of large parts that cancel. In our repeats of gradients over 0.3 × 10²¹ V/m² that passed our other checks, our DFT code's and VASP's sizes differed by over a quarter at 3 of 36 sites of Pd and 12 of 55 of Pt."], "caution": "Some of these results are doubtful; see the notes after them.", "structure": {"cell": {"a": 9.411, "b": 5.347, "c": 12.311, "beta": 111.34}, "sites": [["Ca", "2e", 0.0222, 0.25, 0.4204], ["Ca", "2e", 0.266, 0.25, 0.999], ["Ca", "2e", 0.3688, 0.25, 0.3616], ["Ca", "2e", 0.378, 0.25, 0.6552], ["Ca", "2e", 0.6537, 0.25, 0.164], ["Ca", "2e", 0.8148, 0.25, 0.8453], ["Pd", "2e", 0.5372, 0.25, 0.9089], ["In", "2e", 0.0692, 0.25, 0.7222], ["In", "2e", 0.7354, 0.25, 0.5253], ["In", "2e", 0.9876, 0.25, 0.1375]], "relaxed_in": "r²SCAN", "starting_structure": "a calculated one from the Alexandria database"}, "values": {"sites": {"Ca1": {"Vzz_1e21_V_per_m2": 0.45, "asymmetry": 0.24, "isotope": "43Ca", "quadrupole_coupling_size_MHz": 0.446, "highest_NQR_line_MHz": 0.095}, "Ca2": {"Vzz_1e21_V_per_m2": -0.66, "asymmetry": 0.5, "isotope": "43Ca", "quadrupole_coupling_size_MHz": 0.647, "highest_NQR_line_MHz": 0.135}, "Ca3": {"Vzz_1e21_V_per_m2": 0.29, "asymmetry": 0.62, "isotope": "43Ca", "quadrupole_coupling_size_MHz": 0.286, "highest_NQR_line_MHz": 0.059}, "Ca4": {"Vzz_1e21_V_per_m2": -1.78, "asymmetry": 0.08, "isotope": "43Ca", "quadrupole_coupling_size_MHz": 1.76, "highest_NQR_line_MHz": 0.376}, "Ca5": {"Vzz_1e21_V_per_m2": -0.96, "asymmetry": 0.81, "isotope": "43Ca", "quadrupole_coupling_size_MHz": 0.947, "highest_NQR_line_MHz": 0.189}, "Ca6": {"Vzz_1e21_V_per_m2": -1.88, "asymmetry": 0.25, "isotope": "43Ca", "quadrupole_coupling_size_MHz": 1.86, "highest_NQR_line_MHz": 0.396}, "Pd": {"Vzz_1e21_V_per_m2": 2.96, "asymmetry": 0.98, "isotope": "105Pd", "quadrupole_coupling_size_MHz": 47.2, "highest_NQR_line_MHz": 12.5}, "In1": {"Vzz_1e21_V_per_m2": -5.59, "asymmetry": 0.24, "Vzz_axis": "at 70° to its shortest bond (to Ca)", "isotope": "115In", "quadrupole_coupling_size_MHz": 104, "highest_NQR_line_MHz": 17.3}, "In2": {"Vzz_1e21_V_per_m2": -12.4, "asymmetry": 0.36, "Vzz_axis": "along b", "isotope": "115In", "quadrupole_coupling_size_MHz": 231, "highest_NQR_line_MHz": 38.0}, "In3": {"Vzz_1e21_V_per_m2": -9.93, "asymmetry": 0.52, "Vzz_axis": "at 61° to its shortest bond (to Ca)", "isotope": "115In", "quadrupole_coupling_size_MHz": 185, "highest_NQR_line_MHz": 30.2}}}, "ground_state": {"method": "r²SCAN", "program": "our DFT code", "energy_above_hull_meV_per_atom": 53, "magnetic_order": "none"}, "notes_on_the_results": {"notes": ["By Löwdin's projections, In1's p orbital along the axis of Vzz holds 0.90 electrons, and the two across it 0.79 each on average; In2's p orbital along the axis of Vzz holds 1.10 electrons, and the two across it 0.90 each on average; In3's p orbital along the axis of Vzz holds 1.05 electrons, and the two across it 0.78 each on average. These counts move charge from anions to cations, so they compare only between sites with like neighbours, and to about 0.03 electron. In our tests such counts followed large changes of a gradient, but not always those of about 10%.", "At Ca1, Ca2, Ca3, Ca4, Ca5, Ca6 and Pd, a coarser mesh of k-points may change the gradient by up to a quarter, or by 0.04 × 10²¹ V/m² where it is small.", "Where the asymmetry is near 1, Vzz's sign and axis say little."]}, "run_times": {"this_property": ["Our DFT code, r²SCAN single point with electric field gradients, 2 runs (20 atoms): 28 s (160 k-points) and 58 s (324 k-points) on 16 vCPUs (Intel Xeon).", "Our DFT code, r²SCAN single point (20 atoms, 160 k-points): 60 s on 16 vCPUs (Intel Xeon).", "Together these used 39 vCPU-minutes."]}}